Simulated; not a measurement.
{"formula": "NaTlSnF6", "space_group": "P312", "property": "Mössbauer parameters", "of": {"nucleus": "119Sn"}, "method": {"name": "r²SCAN", "program": "dft", "known_error": "In our tests its isomer shifts missed 27 measured ones by 0.12 mm/s on average, and its splittings were typically a quarter off, and too large for tin(II)."}, "notes": ["The parameters are for atoms at rest. Velocities are for the γ ray of 23.87 keV. The splitting has the sign of eQVzz, for the excited level's tabulated quadrupole moment Q of −132 mb (Stone, IAEA, INDC(NDS)-0833, 2021).", "The isomer shift is against CaSnO₃ or SnO₂, from the density at the nucleus by a straight line that is fitted to the measured shifts of 27 sites. How well it ranks similar crystals hasn't been tested.", "Spin–orbit coupling is left out, which can move the gradients at and beside Tl and Sn. In our tests it moved some heavy elements' by next to nothing, and Bi's in Bi₂Se₃ by over half.", "The remaining notes are on the crystal's structure and ground state.", "Without spin–orbit coupling, the gap in r²SCAN of a halide of Tl or Pb is typically about 10% too narrow."], "values": {"sites": {"Sn": {"isomer_shift_mm_per_s": -0.24, "quadrupole_splitting_mm_per_s": -0.16, "Vzz_1e21_V_per_m2": 1.95, "asymmetry": 0, "Vzz_axis": "along c"}}}, "structure": {"cell": {"a": 5.799, "c": 5.713}, "sites": [["Na", "1a", 0, 0, 0], ["Tl", "1d", "1/3", "2/3", 0.5], ["Sn", "1e", "2/3", "1/3", 0], ["F", "6l", 0.3745, 0.0621, 0.8054]], "relaxed_in": "r²SCAN", "starting_structure": "a calculated one from the Alexandria database"}, "ground_state": {"method": "r²SCAN", "program": "dft", "energy_above_hull_meV_per_atom": 23, "magnetic_order": "none"}, "notes_on_the_results": {"notes": ["By Löwdin's projections, Sn's valence shell holds 0.72 s and 1.23 p electrons, of which the p orbital along the axis of Vzz holds 0.40 electrons, and the two across it 0.41 each on average. These counts move charge from anions to cations, so they compare only between sites with like neighbours, and to about 0.03 electron. In our tests an imbalance of under 0.2 electron followed the gradient poorly. In a few test crystals an s electron was worth about +3.6 mm/s of shift, and a p electron −0.4."]}, "run_times": {"this_property": ["r²SCAN single point with electric field gradients (9 atoms, 7×7×7 k-mesh): 17 s on 4 vCPUs (Intel Xeon).", "r²SCAN single point (9 atoms, 7×7×7 k-mesh): 23 s on 4 vCPUs (Intel Xeon).", "Together these used 2.7 vCPU-minutes."]}}